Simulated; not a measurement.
{"material": "Ru(0001) on SiO₂(101) (α-cristobalite structure)", "family": "metal films on oxides and halides", "design": {"metal": "Ru(0001)", "substrate": "cristobalite-SiO2(101)"}, "interface": "Ru(0001) on SiO₂(101) (α-cristobalite structure)", "metal_structure": "hcp", "model": "A clean film on a clean face, at 0 K. It is strained to a common cell with at least six of its atoms to a layer, and never to a smaller one or a multiple of that, even where the two lattices match, so it usually meets the face at many different sites. The work of adhesion is the work to part them, or twice the metal's surface energy if that is less. The contact angle follows from it by the Young–Dupré equation.", "method": "r²SCAN+rVV10 with PAW, in the DFT code. The learned potential PET-MAD searched for the face's reconstruction and the film's placing, and DFT relaxed the lowest that it found, with the ceramic's lower half held and the film's outer layers rigid. There is no dipole correction. The search had left different reconstructions on the slab's top and its underside, and the film was laid on each. The first is the top's, and the second is the underside's, copied to the top. The work is counted from the more stable interface, which is the second, to the lower of the two bare slabs and of the two free films. The structures, the distances and the work before the sides relax are that interface's. The ceramic's surface energy is that of a slab with the lower of those two reconstructions on both sides, by r²SCAN+rVV10, with its own PAW datasets and a smooth cutoff centred on 540 eV. The metal's surface energy is for the film's own strain, by r²SCAN+rVV10, with its own PAW datasets and a smooth cutoff centred on 450 eV. The crystal was strained in the plane as the film is, and its planes' spacing was relaxed. A slab of eight such planes, with one cell in the plane and so no room to reconstruct, was relaxed, and counted from that crystal. With no strain that method gives 3.24 J/m², against 3.24 at 450 eV in the DFT code. Each material's crystal and the ceramic's surface energy were calculated once beforehand, and aren't among this design's timed runs. The crystals are from the DFT code.", "check_against_measurements": {"summary": "The work of adhesion was compared with published wetting, mostly read at second hand (Harding 1970, Ogino 1973, Li 1992, Gladkikh 2015, and others). Nearly all is of liquid drops, whose works were divided by 0.78, the median ratio of the liquids' measured tensions to the calculated surface energies. On 46 pairs, changes were 0.73 J/m² off, against 0.84 for predicting none, but changes of substrate alone were no better than predicting none, and Fe, Co and Ni on silica came out about 1 J/m² too low. So the least change is supported only for a change of metal. A single contact angle, fitted to all pairs, does better, at 0.60. Pairs that reacted in the laboratory were left out, though some are allowed here, such as Ti on MgO. The angle was not scored, and the height and the barrier are unchecked. Three pairs that were found later, on Y₂O₃ and BaTiO₃, were missed by 0.4 to 0.6 J/m², and leave those figures nearly as they are. Only 16 of the listed crystals were compared, so the rest are unchecked, as are films of Sb, Bi and compounds.", "properties": {"work of adhesion": {"bar": "missed, with an error in a change of 0.73 J/m² where at most 0.45 was allowed, and 73% of signs right where 80% were needed", "least_change_taken_as_resolved": "0.8 J/m²"}}, "failed": {"a work of adhesion's change between two substrates": "an error in a change of 0.68 J/m², against a bar of 0.45 and 0.60 for predicting no change"}}, "caution": "Some of these results are doubtful; see the notes after them.", "work_of_adhesion_J_per_m2": null, "work_to_part_J_per_m2": null, "work_to_part_before_sides_relax_J_per_m2": null, "work_to_part_by_PET_MAD_J_per_m2": null, "given_back_as_sides_relax_J_per_m2": null, "contact_angle_degrees": null, "metal_surface_energy_J_per_m2": 3.22, "ceramic_surface_energy_mean_of_both_faces_J_per_m2": 0.78, "first_layer_above_highest_ceramic_atom_angstrom": null, "first_layer_to_nearest_ceramic_atom": null, "in_the_top_angstrom_of_a_cell_of_the_bare_face": "1 O, for the reconstruction under the film", "area_angstrom2": 40.8, "film_principal_strains": [0.0488, 0.0308], "angle_as_laid_between_film_shortest_in_plane_bond_and_face_shortest_repeat_degrees": 29.6, "k_mesh": [5, 3, 1], "electron_barrier_with_HSE06_edges_eV": null, "ceramic_HSE06_gap_on_its_mesh_eV": 7.63, "barrier_range_over_the_middle_atoms_eV": null, "barrier_definition": "The bulk's HSE06 conduction edge, lined up on the electrostatic potential at the slab's middle atoms, less the slab's r²SCAN+rVV10 Fermi level. The range is the span of those atoms' line-ups. That span is between single sites of a thin, relaxed slab, and isn't the mean's error. In 173 test designs the innermost atoms alone moved the mean by at most about 0.25 eV.", "crystals": ["SiO₂ is indexed in P41212, with a = 4.897 Å, c = 6.746 Å, as DFT relaxed it. It started from the Crystallography Open Database's entry 9009686, which PET-MAD relaxed first."], "structure_relaxed_by_PET_MAD": {"cell_angstrom": [[0.0, 4.897, 0.0], [-8.336, 0.0, 0.0], [0.0, 0.0, 35.186]], "elements": ["O", "O", "Si", "O", "Si", "O", "O", "Si", "O", "Si", "O", "O", "O", "O", "Si", "O", "Si", "O", "O", "Si", "O", "Si", "O", "O", "O", "O", "Si", "O", "Si", "O", "O", "Si", "O", "Si", "O", "O", "O", "O", "Si", "O", "Si", "O", "O", "Si", "O", "Si", "O", "O", "Ru", "Ru", "Ru", "Ru", "Ru", "Ru", "Ru", "Ru", "Ru", "Ru", "Ru", "Ru", "Ru", "Ru", "Ru", "Ru", "Ru", "Ru", "Ru", "Ru", "Ru", "Ru", "Ru", "Ru"], "positions_angstrom": [[-5.527, 2.805, 5.5], [-7.74, 1.498, 6.55], [-0.417, 0.959, 7.697], [-0.844, 4.324, 7.425], [-4.929, 3.761, 6.72], [-5.401, 0.38, 6.678], [-5.673, 2.808, 7.857], [-6.161, 1.785, 6.639], [-1.748, 1.863, 7.692], [-2.122, 3.423, 7.845], [-3.333, 3.756, 6.838], [-7.99, 1.087, 9.103], [-2.543, 3.732, 9.364], [-5.753, 1.016, 10.438], [-7.338, 0.741, 10.53], [-7.6, 4.087, 10.88], [-2.906, 3.867, 10.928], [-3.278, 0.513, 11.217], [-4.184, 2.96, 11.312], [-4.594, 1.408, 11.488], [-8.035, 1.65, 11.67], [-0.061, 3.191, 11.965], [-1.648, 3.438, 11.833], [-5.118, 1.155, 13.004], [-7.962, 3.579, 13.474], [-3.096, 1.041, 14.713], [-4.672, 0.783, 14.497], [-4.994, 4.126, 14.807], [-0.161, 3.886, 14.958], [-0.557, 0.544, 15.132], [-1.464, 3.0, 15.331], [-1.812, 1.447, 15.579], [-5.504, 1.667, 15.571], [-5.739, 3.222, 15.911], [-7.312, 3.537, 16.0], [-2.093, 1.264, 17.172], [-5.121, 3.545, 17.374], [-1.464, 1.235, 19.755], [-2.616, 0.945, 18.644], [-3.015, 4.29, 18.799], [-6.92, 4.145, 19.939], [-7.464, 0.286, 18.775], [-7.713, 2.758, 19.966], [-8.212, 1.251, 19.885], [-3.904, 1.852, 19.016], [-4.34, 3.382, 18.752], [-5.346, 3.877, 19.944], [-7.545, 0.288, 21.104], [-1.952, 5.193, 23.44], [-0.555, 7.642, 23.435], [-4.671, 5.192, 23.444], [-3.306, 7.644, 23.449], [-7.488, 5.199, 23.362], [-6.046, 7.643, 23.436], [-3.309, 6.017, 25.455], [-1.914, 8.466, 25.452], [-6.107, 6.006, 25.425], [-4.698, 8.463, 25.453], [-0.513, 6.01, 25.426], [-7.473, 8.487, 25.421], [-1.918, 5.197, 27.558], [-0.529, 7.645, 27.558], [-4.697, 5.197, 27.558], [-3.307, 7.645, 27.558], [-7.475, 5.197, 27.558], [-6.086, 7.645, 27.558], [-3.307, 6.013, 29.686], [-1.918, 8.462, 29.686], [-6.086, 6.013, 29.686], [-4.697, 8.462, 29.686], [-0.529, 6.013, 29.686], [-7.475, 8.462, 29.686]]}, "structure_relaxed_by_DFT": {"cell_angstrom": [[0.0, 4.897, 0.0], [-8.336, 0.0, 0.0], [0.0, 0.0, 35.186]], "elements": ["O", "O", "Si", "O", "Si", "O", "O", "Si", "O", "Si", "O", "O", "O", "O", "Si", "O", "Si", "O", "O", "Si", "O", "Si", "O", "O", "O", "O", "Si", "O", "Si", "O", "O", "Si", "O", "Si", "O", "O", "O", "O", "Si", "O", "Si", "O", "O", "Si", "O", "Si", "O", "O", "Ru", "Ru", "Ru", "Ru", "Ru", "Ru", "Ru", "Ru", "Ru", "Ru", "Ru", "Ru", "Ru", "Ru", "Ru", "Ru", "Ru", "Ru", "Ru", "Ru", "Ru", "Ru", "Ru", "Ru"], "positions_angstrom": [[-5.527, 2.805, 5.5], [-7.74, 1.498, 6.55], [-0.417, 0.959, 7.697], [-0.844, 4.324, 7.425], [-4.929, 3.761, 6.72], [-5.401, 0.38, 6.678], [-5.673, 2.808, 7.857], [-6.161, 1.785, 6.639], [-1.748, 1.863, 7.692], [-2.122, 3.423, 7.845], [-3.333, 3.756, 6.838], [-7.99, 1.087, 9.103], [-2.543, 3.732, 9.364], [-5.753, 1.016, 10.438], [-7.338, 0.741, 10.53], [-7.6, 4.087, 10.88], [-2.906, 3.867, 10.928], [-3.278, 0.513, 11.217], [-4.184, 2.96, 11.312], [-4.594, 1.408, 11.488], [-8.035, 1.65, 11.67], [-0.061, 3.191, 11.965], [-1.648, 3.438, 11.833], [-5.145, 1.14, 12.985], [-7.952, 3.577, 13.465], [-3.087, 1.014, 14.616], [-4.673, 0.754, 14.475], [-5.001, 4.098, 14.774], [-0.159, 3.86, 14.958], [-0.563, 0.515, 15.131], [-1.466, 2.968, 15.292], [-1.835, 1.417, 15.543], [-5.484, 1.64, 15.554], [-5.726, 3.195, 15.905], [-7.306, 3.496, 15.985], [-2.199, 1.238, 17.103], [-5.088, 3.519, 17.343], [-1.439, 1.261, 19.634], [-2.64, 0.922, 18.616], [-2.993, 4.254, 18.759], [-6.915, 4.208, 19.82], [-7.417, 0.36, 18.64], [-7.727, 2.834, 19.753], [-8.187, 1.315, 19.75], [-3.93, 1.819, 19.007], [-4.329, 3.36, 18.75], [-5.346, 3.91, 19.891], [-7.544, 0.352, 20.963], [-1.965, 5.222, 23.216], [-0.577, 7.658, 23.221], [-4.684, 5.221, 23.216], [-3.32, 7.656, 23.215], [-7.497, 5.22, 23.188], [-6.06, 7.648, 23.219], [-3.324, 6.031, 25.21], [-1.929, 8.489, 25.216], [-6.099, 6.038, 25.203], [-4.715, 8.489, 25.215], [-0.549, 6.042, 25.204], [-7.488, 8.482, 25.204], [-1.933, 5.215, 27.282], [-0.544, 7.664, 27.282], [-4.712, 5.215, 27.282], [-3.323, 7.664, 27.282], [-7.491, 5.215, 27.282], [-6.101, 7.664, 27.282], [-3.323, 6.031, 29.41], [-1.933, 8.48, 29.41], [-6.101, 6.031, 29.41], [-4.712, 8.48, 29.41], [-0.544, 6.031, 29.41], [-7.491, 8.48, 29.41]]}, "notes_on_the_results": {"warnings": ["The face's reconstructions come from short searches, so the film or the bare face may prefer yet another.", "To fit the cell, the film's area is enlarged by over 5%. The metal's surface energy is that strained film's. The comparison with measurements used unstrained ones, so it doesn't test this one."], "why_null": "Values of work_of_adhesion_J_per_m2, work_to_part_J_per_m2, work_to_part_before_sides_relax_J_per_m2, work_to_part_by_PET_MAD_J_per_m2, given_back_as_sides_relax_J_per_m2, contact_angle_degrees, first_layer_above_highest_ceramic_atom_angstrom, first_layer_to_nearest_ceramic_atom, electron_barrier_with_HSE06_edges_eV and barrier_range_over_the_middle_atoms_eV that aren't known to be sound are left out."}, "run_times": ["search of a film's placings with PET-MAD (72 atoms): 42 s on 16 vCPUs (AMD EPYC).", "r²SCAN+rVV10 relaxation of a slab, 5 runs (24 to 72 atoms): 32 to 204 s each on 16 vCPUs (AMD EPYC, Intel Xeon).", "r²SCAN+rVV10 single point of a bare slab, 2 runs (48 atoms): 16 to 34 s each on 16 vCPUs (AMD EPYC, Intel Xeon).", "r²SCAN+rVV10 single point of a bare film in the DFT code, 2 runs (24 atoms): 25 to 60 s each on 16 vCPUs (Intel Xeon).", "r²SCAN+rVV10 single point of a joined cell, 2 runs (72 atoms): 61 to 77 s each on 16 vCPUs (Intel Xeon).", "r²SCAN+rVV10 single point of a crystal (12 atoms): 40 s on 16 vCPUs (Intel Xeon).", "HSE06 single point of a crystal (12 atoms): 16 s on 16 vCPUs (Intel Xeon).", "search of a film's placings with PET-MAD (72 atoms): 60 s on 16 vCPUs (Intel Xeon).", "r²SCAN+rVV10 relaxation of a joined cell (72 atoms): 172 s on 16 vCPUs (AMD EPYC).", "r²SCAN+rVV10 relaxation of a bare slab, 2 runs (48 atoms): 58 to 110 s each on 16 vCPUs (Intel Xeon).", "r²SCAN+rVV10 relaxation of a bare film in the DFT code, 2 runs (24 atoms): 53 to 104 s each on 16 vCPUs (AMD EPYC, Intel Xeon).", "r²SCAN+rVV10 relaxation of a metal's crystal and slab, 2 runs (8 atoms): 19 to 66 s each on 16 vCPUs (AMD EPYC, Intel Xeon)."]}